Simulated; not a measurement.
{"formula": "GaAsO4", "space_group": "P3_121", "property": "vacancy", "of": {"defect": "As vacancy", "charge": 0}, "method": {"name": "r²SCAN supercell, relaxed in a fixed cell", "program": "dft", "known_error": "In 25 pure metals the vacancy's energy was 0.3 eV from the measured one on average and up to 1.1 eV off, and five vacancies other than O's in compounds with a gap were 0.2 to 1.1 eV too low; no alloy or metallic compound was checked, and of magnetic compounds only two oxides, whose O vacancies were 0.3 and 0.9 eV too high."}, "notes": ["It is in a supercell of 72 atoms that repeats every 10.0 Å.", "In the compound the chemical potential of As is at most its element's, and wherever it is lower, the vacancy costs less by as much.", "Only the neutral defect was calculated, though in a crystal with a gap a charged one may cost less.", "The remaining notes are on the crystal's structure and ground state.", "The gap in r²SCAN is typically 20 to 30% too narrow, by our tests."], "structure": {"cell": {"a": 4.999, "c": 11.439}, "sites": [["Ga", "3a", 0.451, 0, "1/3"], ["As", "3b", 0.4491, 0, "5/6"], ["O", "6c", 0.0801, 0.6825, 0.2836], ["O", "6c", 0.1014, 0.7044, 0.7949]], "relaxed_in": "r²SCAN", "starting_structure": "a measured one from the Crystallography Open Database"}, "values": {"formation_energy_with_its_atom_put_in_its_element_eV": 9.13, "the_same_with_no_atom_moved_eV": 13.08, "element_as": "black As (space group Cmce, not its usual form)", "change_of_net_moment_muB": 1.0}, "ground_state": {"method": "r²SCAN", "program": "dft", "energy_above_hull_meV_per_atom": 0, "magnetic_order": "none"}, "notes_on_the_results": {"notes": ["Relaxing moves the nearest atoms: 4 O by between 0.50 Å inwards and 0.16 Å outwards. That counts only the distance from the site, and the whole move is up to 1.93 Å. The distances that shorten by 0.4 Å or more, to under 3.6 Å, are 1 Ga–O from 3.58 to 1.79 Å, 1 O–O from 2.70 to 1.31 Å, 1 Ga–O from 3.40 to 1.93 Å, 1 O–O from 2.81 to 1.39 Å, 1 Ga–Ga from 4.58 to 3.13 Å, 1 As–Ga from 4.34 to 3.12 Å and 15 more, which may include new bonds. Further out, 2 Ga and 1 O move by 0.6 to 1.4 Å.", "The crystal's gap in r²SCAN is 4.13 eV, and the vacancy leaves 9.0 electrons in it, about 0.7 eV above the valence band (from 0.4 to 1.0 eV in this cell), and 1.0 empty states in it, about 2.5 eV above the valence band.", "A learned potential (PET-OMat) gave DFT its first guess. It also pushed the atoms around this vacancy to look for other minima, and the lowest that it reached in that way led DFT to a higher form. Eight further starting structures for DFT had a new bond or two between the vacancy's anions, or one anion moved into the empty site. One of the first kind gave the lowest form. Also relaxed: the same site from a pushed guess, 0.17 eV higher (its largest move is O's 1.52 Å, its shortest new contact is O–O at 1.39 Å and its highest filled level lies about 1.8 eV above the valence band); the same site from a starting structure with an anion in the empty site, 0.66 eV higher (its largest move is O's 1.58 Å, its shortest new contact is O–O at 1.33 Å and its highest filled level lies about 0.9 eV above the valence band); the same site from a starting structure with bonded anions, 0.82 eV higher (its largest move is O's 1.00 Å, its shortest new contact is O–O at 1.39 Å and its highest filled level lies about 1.6 eV above the valence band); the same site from the undistorted crystal, 1.26 eV higher."]}, "run_times": {"this_property": ["The learned potential PET-OMat, relaxations of a supercell with a vacancy (71 atoms, 1 defect position): 4.2 min on 16 vCPUs (AMD EPYC).", "r²SCAN relaxation in a fixed cell, 21 runs (9 k-points): from 25 s (71 atoms, 6 steps) to 3.1 min (71 atoms, spin-polarised, 15 steps) on 16 vCPUs (AMD EPYC), summing to 28 min.", "r²SCAN single point, 23 runs (71 atoms, spin-polarised): from 24 s to 58 s (both of those: 9 k-points) on 16 vCPUs (AMD EPYC), summing to 13 min.", "r²SCAN single point (18 atoms, 72 k-points): 9 s on 4 vCPUs (AMD EPYC).", "r²SCAN single point (18 atoms, 36 k-points): 9 s on 4 vCPUs (Intel Xeon 6975P-C).", "Together these used 12 vCPU-hours.", "Its runs, timed or not, include those on the perfect crystal, but not any shared ones behind its element's energy."]}}